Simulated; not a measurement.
{"formula": "CaSnCl6", "space_group": "C2/m", "property": "spin–orbit splittings at the band edges", "method": {"name": "r²SCAN with spin–orbit coupling", "program": "dft", "known_error": "In our tests on 11 semiconductors with no atom heavier than tellurium, r²SCAN's split-off energies were typically 5% under the measured ones (in Carrier and Wei, arXiv:cond-mat/0403409), while its gaps are usually too narrow, and its spin splittings have had only one test against measurement (Sakano et al., arXiv:1205.3005)."}, "notes": ["The bands, and so the gap, were made self-consistent with spin–orbit coupling, with no atom moved.", "The crystal has an inversion, which with time reversal keeps every level twofold, so no band's spins are split.", "Coordinates of k are in the reciprocal axes of the conventional cell.", "The remaining notes are on the crystal's structure and ground state.", "The gap of a halide in r²SCAN+rVV10 is typically 25 to 35% too narrow, by our tests."], "structure": {"cell": {"a": 6.5, "b": 10.796, "c": 6.391, "beta": 106.38}, "sites": [["Ca", "2a", 0, 0, 0], ["Sn", "2d", 0, 0.5, 0.5], ["Cl", "4i", 0.2507, 0, 0.7248], ["Cl", "8j", 0.2147, 0.3399, 0.7339]], "relaxed_in": "r²SCAN+rVV10", "starting_structure": "a calculated one from the Alexandria database"}, "values": {"r²SCAN_gap_without_the_coupling_eV": 2.95, "r²SCAN_gap_with_the_coupling_eV": 2.95, "valence_top_at": "near k = (0.6, 0.01, −0.59)", "conduction_bottom_at": "Γ", "valence_spin_splitting_meV": 0, "valence_spin_splitting_coefficient_α_eV_Å": 0, "conduction_spin_splitting_meV": 0, "conduction_spin_splitting_coefficient_α_eV_Å": 0}, "ground_state": {"method": "r²SCAN+rVV10", "program": "dft", "energy_above_hull_meV_per_atom": 20, "magnetic_order": "none"}, "notes_on_the_results": {"notes": ["Without the coupling, neither edge is a threefold level that lies clear of the other bands, so no split-off energy is given."]}, "run_times": {"this_property": ["r²SCAN single point, 2 runs (8 atoms): 9 s (45 k-points) and 18 s (192 k-points) on 4 vCPUs (Intel Xeon).", "r²SCAN single point with band energies, 3 runs (8 atoms, 45 k-points): from 13 s (bands at 15 k-points) to 17 s (bands at 76 k-points) on 4 vCPUs (Intel Xeon), summing to 46 s.", "r²SCAN+SOC single point with band energies (8 atoms, 45 k-points, with a search for the band edges over many further k-points): 12 s on 16 vCPUs (Intel Xeon).", "Together these used 8.1 vCPU-minutes."]}}